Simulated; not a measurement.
{"formula": "GaS", "space_group": "P6_3/mmc", "property": "electronic permittivity and Born charges", "method": {"name": "HSE06 perturbation theory, with the ions held, on the structure from r²SCAN+rVV10", "program": "dft", "known_error": "In our tests of HSE06 on 19 crystals without moments, the electronic permittivity was typically 2% from the measured one, and at worst 35% too low."}, "notes": ["The indices and the reflectance, at normal incidence, hold well below the gap and above the vibrations, and the polarisability is by Clausius and Mossotti's relation. A single permittivity is a mean over directions, and the single index and the reflectance follow from the mean electronic permittivity. The principal indices are listed lowest first, and the birefringence is their spread.", "Tensors have x along a and y in the plane of a and b, and a Born tensor is that of the atom at its site's listed position, with a row for each direction of the field.", "The structure's stability wasn't tested in HSE06.", "The remaining notes are on the crystal's structure and ground state.", "The gap in r²SCAN+rVV10 is typically 20 to 30% too narrow, by our tests."], "structure": {"cell": {"a": 3.579, "c": 15.565}, "sites": [["Ga", "4f", "1/3", "2/3", 0.1717], ["S", "4f", "1/3", "2/3", 0.6029]], "relaxed_in": "r²SCAN+rVV10", "starting_structure": "a measured one from the Crystallography Open Database"}, "values": {"electronic_permittivity": 5.7, "refractive_index": 2.39, "principal_refractive_indices": [2.163, 2.492, 2.492], "birefringence": 0.33, "reflectance_below_the_gap": 0.168, "electronic_polarisability_Å3_per_formula_unit": 6.29, "electronic_permittivity_tensor": [[6.21, 0, 0], [0, 6.21, 0], [0, 0, 4.68]], "born_charges_e": [{"site": "Ga", "mean": 1.86, "tensor": [[2.29, 0, 0], [0, 2.29, 0], [0, 0, 1.0]]}, {"site": "S", "mean": -1.86, "tensor": [[-2.29, 0, 0], [0, -2.29, 0], [0, 0, -1.0]]}]}, "measured": ["The measured electronic permittivity is 7.2, in the basal plane, at 295 K, by far-infrared transmission, on a single crystal (Kuroda and Nishina, Physical Review B, 1979).", "Measured: electronic permittivity 6.7 (hexagonal, in the basal plane).", "Measured: refractive index 2.715 (at 633 nm)."], "ground_state": {"method": "r²SCAN+rVV10", "program": "dft", "energy_above_hull_meV_per_atom": 0, "magnetic_order": "none"}, "run_times": {"this_property": ["HSE06 single point (8 atoms, 50 k-points): 13 s on 16 vCPUs (Intel Xeon).", "HSE06 DFPT permittivity and Born charges with their ground state (8 atoms, 50 k-points, 784-point k-mesh for the field's response in a reduced basis, 16-point k-mesh for the exact exchange in that response): 44 min on 16 vCPUs (Intel Xeon).", "Together these used 12 vCPU-hours."]}}